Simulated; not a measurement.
{"formula": "NbF5", "space_group": "C2/m", "property": "relaxed structure and ground state", "method": {"name": "r²SCAN0", "program": "dft", "in_general": "The crystal is relaxed with density functional theory in a plane-wave PAW code, using r²SCAN0, a hybrid of r²SCAN with a quarter of exact exchange, with spin. DFT starts from a learned potential's guess (PET-MAD or PET-OMat) where that lies near the starting structure, and from the starting structure too where the guess goes far. A few collinear magnetic orders are tried wherever a moment survives, and the relaxation keeps the starting symmetry unless such an order lowers it. All this is at 0 K, for perfectly ordered crystals, without zero-point energy, spin–orbit coupling, a Hubbard U or long-range dispersion forces. Here r²SCAN relaxes each crystal first and searches its magnetic orders. r²SCAN0 then relaxes it again on a coarser k-mesh, and its energy is corrected to the usual mesh by the change that r²SCAN shows between the two. In HSE06, where we tested it, that leaves an error of about 2 meV per atom in an insulator, and up to 20 in a metal. Where both functionals give a crystal no moments and a gap of over 0.15 eV, and r²SCAN shows that the coarser mesh displaces its structure, that is corrected in the same way."}, "values": {"volume_Å3_per_atom": 14.38, "density_g_per_cm3": 3.62, "formation_energy_eV_per_atom": -3.417, "band_gap_eV": 8.38, "least_direct_gap_eV": 8.41, "magnetic_order": "none"}, "structure": {"cell": {"a": 9.606, "b": 14.416, "c": 5.026, "beta": 97.44}, "sites": [["Nb", "4g", 0, 0.2022, 0], ["Nb", "4i", 0.2577, 0, 0.7474], ["F", "4i", 0.1295, 0, 0.4432], ["F", "4i", 0.3348, 0, 0.1051], ["F", "8j", 0.1074, 0.1828, 0.3267], ["F", "8j", 0.1185, 0.2851, 0.8755], ["F", "8j", 0.1209, 0.0953, 0.88], ["F", "8j", 0.135, 0.4047, 0.3463]], "relaxed_in": "r²SCAN0", "starting_structure": "a calculated one from the Materials Project", "before_relaxation": {"space_group": "C2/m", "cell": {"a": 9.51, "b": 14.378, "c": 4.941, "beta": 98.57}, "sites": [["Nb", "4g", 0, 0.2051, 0], ["Nb", "4i", 0.2626, 0, 0.7419], ["F", "4i", 0.1276, 0, 0.4227], ["F", "4i", 0.3468, 0, 0.1153], ["F", "8j", 0.1129, 0.1861, 0.3434], ["F", "8j", 0.122, 0.2904, 0.873], ["F", "8j", 0.1235, 0.0963, 0.8799], ["F", "8j", 0.1273, 0.4021, 0.3538]]}}, "notes_on_the_results": {"notes": ["Relaxed NbF₅: space group C2/m, 24 atoms in the primitive cell, 14.38 Å³ per atom, 3.62 g/cm³", "Neighbours: Nb1 has 6 F (2 at 1.82, 2 at 1.84 and 2 at 2.07 Å) [NbF₆ octahedron, uneven bonds, angles 83 to 98°]. Nb2 has 6 F at 1.82 to 2.07 Å [NbF₆ octahedron, uneven bonds, angles 83 to 98°]. F1, F2, F3, F4 and F6 have 1 Nb at 1.82 to 1.85 Å. F5 has 2 Nb at 2.07 Å (173° apart).", "The strongest bonds, judged by their lengths, form separate Nb₄F₂₀ groups, and the shortest contact between those is F–F at 2.62 Å.", "Formation energy: −3.417 eV per atom, from bcc Nb (space group Im-3m) and F₂ molecules.", "Magnetism: no moments.", "r²SCAN had relaxed the crystal to 14.37 Å³ per atom.", "Band gap (r²SCAN0): 8.38 eV, indirect, from Γ to the zone-boundary point k = (0, 1, 0). The least direct gap is 8.41 eV, at a point near k = (0.8, 0, −0.34). On this structure r²SCAN's gap is 5.71 eV, from the zone-boundary point k = (0, 1, 0.5) to the zone-boundary point k = (0, 1, 0), and its least direct gap is 5.73 eV. Here k is in the reciprocal axes of the conventional cell."]}, "run_times": {"this_calculation": ["r²SCAN single point, 2 runs (24 atoms): 10 s (36 k-points, spin-polarised) and 10 s (120 k-points) on 16 vCPUs.", "r²SCAN single point (24 atoms, 12 k-points): 14 s on 4 vCPUs (AMD EPYC).", "r²SCAN relaxation, 2 runs (24 atoms): 13 s (120 k-points, 2 steps) and 14 s (36 k-points, 7 steps) on 16 vCPUs (AMD EPYC).", "r²SCAN0 relaxation (24 atoms, 12 k-points, 8 steps): 36 s on 16 vCPUs (AMD EPYC).", "r²SCAN single point with band energies, 3 runs (24 atoms, 36 k-points): from 6 s (bands at 56 k-points) to 15 s (bands at 17 k-points) on 16 vCPUs, summing to 30 s.", "r²SCAN0 single point with band energies (24 atoms, 16 k-points, bands at 2 k-points): 34 s on 16 vCPUs (Intel Xeon).", "Together these used 40 vCPU-minutes."]}}